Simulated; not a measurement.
{"formula": "BaMnSi2S6", "space_group": "C2/c", "property": "phonon spectrum", "method": {"name": "harmonic phonons by finite displacements in r²SCAN", "program": "The DFT code for the forces and phonopy 4.13 for the interpolation, with our own scripts for the force constants and sums", "known_error": "In our tests of r²SCAN on magnetic insulators, mostly with a U, the highest optical frequency at Γ, without any longitudinal shift, was typically 1% from the measured one and at worst 35% (17 crystals), and the entropy, which lacks the spins' part, up to 22% too low (4)."}, "notes": ["The force constants are from frozen waves at 6 distinct wavevectors, on a superlattice that is at least 13 Å across.", "The LO–TO splitting is from Born charges and ε∞ found by perturbation theory with PBEsol+U, on the crystal as relaxed in PBEsol+U, with a U of 3.9 eV on Mn, so the longitudinal modes and the highest frequency are less sure than the rest.", "The optical frequencies at Γ are without the shift of the longitudinal modes.", "The sums over the modes are given whether or not the crystal survives to each temperature, and leave out anharmonicity, thermal expansion and the spins' part.", "An instability between the calculated wavevectors could be missed, as could a weak one to a uniform strain.", "The Debye temperature is that of a Debye spectrum with the same mean frequency, and can lie far from the usual one, which rests on the sound waves.", "The dispersion's lines are in the reciprocal axes of the conventional cell, and run from Γ up to the wave that doubles the primitive cell. A point with * is interpolated, which is least sure for the lowest branches, and can make a real mode imaginary. At ζ = 0 the longitudinal modes have their shift for that direction.", "Wavevectors q are in the reciprocal axes of the conventional cell.", "The remaining notes are on the crystal's structure and ground state.", "r²SCAN can choose the wrong magnetic order, or give one to a crystal that really has none."], "caution": "The crystal's structure or ground state is in some doubt; see the notes after the results.", "values": {"has_imaginary_modes": false, "highest_frequency_cm-1": 629, "optical_frequencies_at_gamma_cm-1": [36, 39, 71, 75, 77, 86, 96, 97, 98, 108, 109, 118, 134, 134, 143, 144, 147, 161, 166, 166, 167, 170, 177, 180, 182, 183, 185, 188, 194, 200, 206, 221, 225, 232, 238, 246, 249, 253, 258, 270, 282, 346, 355, 385, 391, 399, 400, 416, 423, 479, 486, 532, 543, 572, 572, 576, 586], "highest_longitudinal_frequency_at_gamma_cm-1": 610, "frequencies_at_zone_boundary_cm-1": {"q = (1/2, 1/2, 0)": [31, 42, 49, 52, 63, 65, 74, 78, 90, 96, 96, 105, 106, 112, 113, 129, 139, 143, 145, 149, 155, 157, 161, 165, 174, 177, 182, 184, 187, 188, 191, 194, 198, 209, 212, 226, 232, 237, 249, 256, 257, 262, 276, 276, 347, 355, 386, 391, 398, 401, 416, 425, 483, 496, 532, 546, 566, 574, 582, 614], "q = (1, 0, 0)": [35, 43, 63, 63, 67, 74, 84, 85, 86, 87, 95, 99, 108, 108, 122, 123, 143, 143, 144, 146, 150, 156, 161, 166, 173, 174, 182, 185, 189, 190, 190, 194, 200, 212, 212, 221, 230, 233, 249, 257, 257, 266, 271, 282, 346, 359, 385, 391, 397, 402, 414, 427, 487, 496, 528, 550, 563, 568, 569, 629], "q = (1/2, 1/2, 1/2)": [36, 46, 63, 66, 67, 68, 70, 80, 84, 93, 110, 113, 119, 119, 120, 130, 136, 140, 150, 152, 154, 162, 163, 168, 172, 173, 182, 183, 188, 188, 194, 196, 208, 212, 216, 221, 234, 238, 240, 246, 266, 267, 273, 278, 351, 352, 358, 359, 427, 429, 433, 442, 497, 507, 507, 513, 567, 569, 584, 590], "q = (0, 0, 1/2)": [36, 36, 56, 56, 65, 65, 73, 73, 91, 91, 114, 114, 118, 118, 125, 125, 137, 137, 154, 154, 158, 158, 168, 168, 179, 179, 180, 180, 189, 189, 193, 193, 207, 207, 215, 215, 233, 233, 246, 246, 266, 266, 276, 276, 352, 352, 357, 357, 425, 425, 447, 447, 500, 500, 510, 510, 572, 572, 581, 581], "q = (1, 0, 1/2)": [44, 44, 64, 64, 71, 71, 82, 82, 87, 87, 112, 112, 116, 116, 128, 128, 134, 134, 151, 151, 155, 155, 165, 165, 174, 174, 179, 179, 182, 182, 199, 199, 216, 216, 219, 219, 234, 234, 250, 250, 268, 268, 273, 273, 351, 351, 360, 360, 428, 428, 435, 435, 497, 497, 514, 514, 565, 565, 592, 592]}, "dispersion_cm-1": {"(ζ, 0, 0)": {"ζ = 0": [0, 0, 0, 36, 44, 71, 75, 77, 86, 96, 98, 98, 108, 109, 124, 134, 135, 144, 146, 158, 161, 166, 167, 170, 177, 178, 182, 183, 185, 187, 188, 194, 199, 206, 221, 225, 232, 238, 246, 249, 257, 258, 270, 282, 346, 355, 385, 391, 399, 400, 416, 423, 479, 486, 534, 543, 572, 576, 586, 612], "ζ = 1/2*": [33, 39, 44, 44, 63, 64, 76, 84, 85, 94, 97, 104, 105, 113, 116, 128, 140, 141, 147, 152, 155, 159, 164, 172, 173, 175, 178, 184, 188, 191, 191, 197, 197, 210, 210, 223, 236, 236, 250, 250, 256, 263, 276, 276, 347, 357, 386, 391, 397, 401, 416, 425, 480, 495, 532, 546, 564, 576, 576, 622], "ζ = 1": [35, 43, 63, 63, 67, 74, 84, 85, 86, 87, 95, 99, 108, 108, 122, 123, 143, 143, 144, 146, 150, 156, 161, 166, 173, 174, 182, 185, 189, 190, 190, 194, 200, 212, 212, 221, 230, 233, 249, 257, 257, 266, 271, 282, 346, 359, 385, 391, 397, 402, 414, 427, 487, 496, 528, 550, 563, 568, 569, 629]}, "(0, ζ, 0)": {"ζ = 0": [0, 0, 0, 36, 39, 71, 75, 77, 89, 96, 97, 98, 108, 112, 118, 135, 143, 144, 147, 154, 161, 166, 166, 167, 170, 177, 180, 183, 184, 185, 188, 194, 201, 206, 221, 225, 232, 238, 246, 253, 258, 262, 270, 282, 346, 355, 385, 391, 400, 400, 416, 423, 486, 501, 532, 543, 572, 572, 586, 594], "ζ = 1/2*": [24, 36, 45, 55, 64, 70, 73, 81, 89, 96, 97, 101, 102, 111, 113, 129, 142, 146, 146, 154, 155, 157, 161, 166, 171, 177, 177, 183, 185, 187, 192, 192, 200, 208, 218, 224, 231, 235, 248, 257, 260, 261, 271, 281, 345, 357, 385, 391, 399, 401, 415, 425, 488, 499, 530, 546, 567, 571, 575, 614], "ζ = 1": [35, 43, 63, 63, 67, 74, 84, 85, 86, 87, 95, 99, 108, 108, 122, 123, 143, 143, 144, 146, 150, 156, 161, 166, 173, 174, 182, 185, 189, 190, 190, 194, 200, 212, 212, 221, 230, 233, 249, 257, 257, 266, 271, 282, 346, 359, 385, 391, 397, 402, 414, 427, 487, 496, 528, 550, 563, 568, 569, 629]}, "(0, 0, ζ)": {"ζ = 0": [0, 0, 0, 36, 40, 71, 75, 77, 86, 96, 97, 98, 108, 109, 118, 134, 135, 144, 144, 149, 161, 166, 167, 168, 170, 177, 182, 182, 183, 185, 188, 194, 199, 209, 221, 232, 237, 238, 246, 249, 258, 264, 270, 282, 346, 355, 391, 399, 400, 416, 423, 434, 479, 486, 532, 543, 572, 576, 576, 586], "ζ = 1/4*": [33, 33, 39, 41, 64, 68, 73, 75, 83, 87, 101, 102, 113, 120, 129, 131, 140, 142, 142, 155, 160, 162, 168, 170, 175, 175, 178, 181, 184, 189, 192, 197, 199, 208, 208, 231, 233, 242, 242, 249, 255, 271, 274, 278, 346, 355, 373, 375, 403, 433, 439, 443, 480, 493, 522, 532, 572, 574, 577, 584], "ζ = 1/2": [36, 36, 56, 56, 65, 65, 73, 73, 91, 91, 114, 114, 118, 118, 125, 125, 137, 137, 154, 154, 158, 158, 168, 168, 179, 179, 180, 180, 189, 189, 193, 193, 207, 207, 215, 215, 233, 233, 246, 246, 266, 266, 276, 276, 352, 352, 357, 357, 425, 425, 447, 447, 500, 500, 510, 510, 572, 572, 581, 581]}}, "density_of_states": {"bin_width_cm-1": 40, "percent_of_modes": [2, 10, 11, 13, 18, 9, 9, 1, 4, 4, 5, 1, 4, 2, 6, 1]}, "mean_frequency_cm-1": 240, "mean_frequency_by_element_cm-1": {"Ba": 84, "Mn": 123, "Si": 375, "S": 241}, "debye_temperature_of_the_mean_frequency_K": 461, "widest_gap_cm-1": 59, "branch_groups": [{"branches": 44, "range_cm-1": [0, 284], "kinetic_energy_percent": {"S": 62, "Ba": 14, "Mn": 14, "Si": 10}}, {"branches": 8, "range_cm-1": [343, 450], "kinetic_energy_percent": {"S": 68, "Si": 32}}, {"branches": 4, "range_cm-1": [478, 550], "kinetic_energy_percent": {"Si": 57, "S": 43}}, {"branches": 4, "range_cm-1": [561, 629], "kinetic_energy_percent": {"Si": 65, "S": 35}}], "zero_point_energy_meV_per_atom": 44.7, "vibrational_free_energy_meV_per_atom": {"50 K": 44, "100 K": 41, "200 K": 25, "298 K": 0, "600 K": -117, "1000 K": -330}, "vibrational_entropy_J_per_K_mol_atoms": {"50 K": 3.2, "100 K": 9.4, "200 K": 20.4, "298 K": 28.6, "600 K": 44.7, "1000 K": 57.2}, "isochoric_heat_capacity_J_per_K_mol_atoms": {"50 K": 5.7, "100 K": 12.5, "200 K": 19.1, "298 K": 21.7, "600 K": 24.0, "1000 K": 24.6}, "isochoric_specific_heat_at_298_K_J_per_g_K": 0.493, "mean_on_site_force_constant_N_per_m": {"Ba": 77, "Mn": 60, "Si": 282, "S": 142}, "rms_displacement_along_one_axis_at_298_K_Å": {"Ba": 0.129, "Mn": 0.127, "Si": 0.09, "S": 0.106}, "rms_displacement_along_one_axis_at_0_K_Å": {"Ba": 0.044, "Mn": 0.055, "Si": 0.049, "S": 0.055}, "rms_displacement_by_axis_at_298_K_Å": {"Ba": {"a": 0.171, "b": 0.101, "c": 0.118}, "Mn": {"a": 0.142, "b": 0.13, "c": 0.108}, "Si": {"a": 0.085, "b": 0.097, "c": 0.089}, "S": {"a": 0.107, "b": 0.109, "c": 0.105}}}, "structure": {"cell": {"a": 12.43, "b": 11.466, "c": 6.672, "beta": 107.33}, "sites": [["Ba", "4e", 0, 0.1928, 0.25], ["Mn", "4e", 0, 0.607, 0.25], ["Si", "8f", 0.2181, 0.0903, 0.7738], ["S", "8f", 0.1071, 0.4285, 0.1364], ["S", "8f", 0.1383, 0.0276, 0.0062], ["S", "8f", 0.1583, 0.2586, 0.696]], "relaxed_in": "r²SCAN", "starting_structure": "a calculated one from the Alexandria database"}, "ground_state": {"method": "r²SCAN", "program": "dft", "energy_above_hull_meV_per_atom": 73, "magnetic_order": "antiferromagnetic"}, "notes_on_the_results": {"notes": ["The zone's boundary is listed only where a wave doubles the cell. The softest mode there has 75% of its kinetic energy on Ba and 18% on S. Ba moves furthest.", "The forces are those of its calculated antiferromagnetic order at 0 K.", "The remaining notes are on the crystal's structure and ground state.", "Without a U, the gap in r²SCAN of a compound with moments on an open d shell can be several times too narrow."]}, "run_times": {"this_property": ["r²SCAN single point, 141 runs (spin-polarised): from 28 s (40 atoms, 32 k-points) to 85 s (80 atoms, 16 k-points) on 16 vCPUs, summing to 2.1 h.", "PBEsol+U single point, 2 runs (40 atoms, spin-polarised): 11 s (12 k-points) and 22 s (54 k-points) on 16 vCPUs (AMD EPYC).", "PBEsol+U relaxation (40 atoms, 12 k-points, spin-polarised, 6 steps): 24 s on 16 vCPUs (AMD EPYC).", "PBEsol+U single point with band energies, 4 runs (40 atoms, 54 k-points, spin-polarised): from 24 s (bands at 15 k-points) to 81 s (bands at 59 k-points) on 16 vCPUs (AMD EPYC), summing to 4.0 min.", "PBEsol+U DFPT permittivity and Born charges with their ground state (40 atoms, 20 k-points, further k-points of its own for the field's response, spin-polarised): 2.0 min on 16 vCPUs (AMD EPYC).", "phonopy, phonon spectrum and thermal properties from given force constants (20 atoms): 4 s on 4 vCPUs (AMD EPYC).", "phonopy, phonon density of states from given force constants (20 atoms): 2 s on 4 vCPUs (AMD EPYC).", "phonopy, phonon dispersion from given force constants (20 atoms): 1 s on 4 vCPUs (AMD EPYC).", "Together these used 36 vCPU-hours."]}}